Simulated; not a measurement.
{"formula": "HoCrO3", "space_group": "Pnma", "property": "lattice thermal conductivity", "of": {"temperature_K": 600}, "method": {"name": "the phonons' Boltzmann equation with three-phonon, four-phonon and isotope scattering but none by spins, and wave-like tunnelling between branches, on forces from r²SCAN+U", "program": "Our DFT code, phono3py 4.13 and FourPhonon 1.3, with our own scripts for the force constants", "known_error": "In our test of r²SCAN near 300 K on 44 crystals that are bonded in three dimensions, it lay typically 13% above single crystals' measured values and 50% above polycrystals', and one in ten was off by a factor of 2. None of those was a metal or a magnet, or held hydrogen."}, "notes": ["The crystal is taken as perfectly ordered, and any mixing of its elements on one kind of site, as in a solid solution, would usually lower the conductivity, and greatly if their masses differ widely.", "The conductivity is a mean over directions, for the perfect lattice as it is at 0 K, whether or not that survives to this temperature.", "The force constants were fitted to the forces in 70 randomly displaced supercells, with Born charges found by perturbation theory in our DFT code with PBEsol+U, on the crystal as relaxed in that, with a U of 2.8 eV on Cr.", "The forces are those of the antiferromagnetic state that was calculated, at 0 K. Heat that the spins carry is left out, and so is their scattering of phonons. That scattering would lower the lattice's part, above all where the spins are disordered. In our test at 300 K, MnF₂, MnO and MnTe, and NiO and Fe₂O₃ with a U, came out at 0.7 to 1.4 times their measured conductivities, but Cr₂O₃ at 3.4 times.", "The strongest bonds set the cubic forces' share, which says little of a loosely held atom.", "The carriers' medians are weighted by the heat that each mode carries, and that of the free path needn't be the product of the other two. These medians follow whichever modes still carry the heat, so more scattering can raise them.", "Branches are counted from the lowest at each wavevector.", "The phonons' mesh has 315 wavevectors, and a listed mode's share of the heat is that of all its equivalent wavevectors together. The modes nearest Γ also stand for the longer waves that the mesh misses, so their shares, and those of the lowest frequencies, depend on the mesh.", "Tunnelling between branches is in the conductivity, and is left out of the shares of the heat and of the medians.", "The 4f levels of Ho, which scatter phonons and hold heat in a real crystal, are left out.", "The heat capacity and the diffusivity too are the vibrations' alone.", "Wavevectors q are in the reciprocal axes of the conventional cell.", "Our tests of these vibrations against measurement had no crystal with a partly filled 4f shell in the core.", "The remaining notes are on the crystal's structure and ground state.", "Ho is calculated as trivalent, with its 4f electrons held in the core, so their moment and levels are left out. Its PAW file is pslibrary's, regenerated with an added f projector that was set by agreement with VASP.", "In our tests on oxides, the gap in r²SCAN with a U missed measured ones by 0.5 eV on average, and was about as often too wide as too narrow.", "r²SCAN+U can choose the wrong magnetic order, or give one to a crystal that really has none."], "caution": "The crystal's structure or ground state is in some doubt; see the notes after the results.", "values": {"conductivity_W_per_m_K": 4.4, "conductivity_by_axis_W_per_m_K": {"a": 4.7, "b": 4.2, "c": 4.3}, "isotopically_pure_conductivity_W_per_m_K": 4.4, "conductivity_in_100_nm_grains_W_per_m_K": 3.1, "conductivity_by_axis_within_one_100_nm_grain_W_per_m_K": {"a": 3.3, "b": 3.1, "c": 3.0}, "frequency_below_which_heat_is_carried_in_100_nm_grains_cm-1": {"50%": 73, "90%": 305}, "percent_of_heat_by_the_lowest_three_branches_in_100_nm_grains": 66, "lattice_thermal_diffusivity_mm2_per_s": 1.2, "isochoric_heat_capacity_MJ_per_m3_K": 3.55, "heat_carriers": {"median_free_path_nm": 37, "median_speed_km_per_s": 3.1, "median_lifetime_ps": 11, "percent_of_heat_capacity_that_carries_half_the_heat": 0.37}, "frequency_below_which_heat_is_carried_cm-1": {"50%": 65, "90%": 267}, "percent_of_heat_by_frequency_cm-1": {"0 to 50": 30, "50 to 100": 48, "100 to 150": 5, "150 to 200": 1, "200 to 250": 4, "250 to 300": 4, "300 to 350": 2, "over 350": 5}, "percent_of_heat_by_branch": {"1": 25, "2": 21, "3": 30, "4": 2, "5": 1, "6": 0, "7 to 60": 20}, "modes_that_carry_the_most_heat": [{"branch": 3, "at": "q = (0, 0, 1/9)", "equivalent_wavevectors": 2, "frequency_cm-1": 45, "speed_km_per_s": 6.0, "lifetime_ps": 36, "percent_of_heat": 6.0}, {"branch": 3, "at": "q = (1/7, 0, 0)", "equivalent_wavevectors": 2, "frequency_cm-1": 56, "speed_km_per_s": 6.0, "lifetime_ps": 26, "percent_of_heat": 5.7}, {"branch": 3, "at": "q = (0, 1/5, 1/9)", "equivalent_wavevectors": 4, "frequency_cm-1": 69, "speed_km_per_s": 5.3, "lifetime_ps": 15, "percent_of_heat": 4.1}, {"branch": 3, "at": "q = (1/7, 1/5, 0)", "equivalent_wavevectors": 4, "frequency_cm-1": 79, "speed_km_per_s": 5.4, "lifetime_ps": 12, "percent_of_heat": 3.8}, {"branch": 3, "at": "q = (0, 1/5, 0)", "equivalent_wavevectors": 2, "frequency_cm-1": 56, "speed_km_per_s": 5.7, "lifetime_ps": 18, "percent_of_heat": 3.6}, {"branch": 3, "at": "q = (1/7, 0, 1/9)", "equivalent_wavevectors": 4, "frequency_cm-1": 73, "speed_km_per_s": 5.8, "lifetime_ps": 9.3, "percent_of_heat": 3.1}, {"branch": 1, "at": "q = (1/7, 0, 1/9)", "equivalent_wavevectors": 4, "frequency_cm-1": 36, "speed_km_per_s": 3.1, "lifetime_ps": 32, "percent_of_heat": 3.0}, {"branch": 3, "at": "q = (1/7, 1/5, 1/9)", "equivalent_wavevectors": 8, "frequency_cm-1": 88, "speed_km_per_s": 4.8, "lifetime_ps": 5.9, "percent_of_heat": 2.4}], "heat_capacity_weighted_anharmonic_linewidth_percent_of_frequency": 3.2, "cubic_forces_at_classical_thermal_displacements_percent_of_harmonic": 19, "four_phonon_percent_of_heat_carrying_phonons_scattering": 13, "tunnelling_percent_of_conductivity": 11}, "structure": {"cell": {"a": 5.524, "b": 7.515, "c": 5.211}, "sites": [["Ho", "4c", 0.0696, 0.25, 0.4807], ["Cr", "4a", 0, 0, 0], ["O", "4c", 0.462, 0.25, 0.6103], ["O", "8d", 0.1972, 0.556, 0.692]], "relaxed_in": "r²SCAN+U (U = 1 eV on Cr)", "starting_structure": "a calculated one from the Materials Project"}, "ground_state": {"method": "r²SCAN+U", "program": "our DFT code", "energy_above_hull_meV_per_atom": 0, "magnetic_order_without_4f_moments": "antiferromagnetic"}, "notes_on_the_results": {"notes": ["The conductivity would be 15% higher without four-phonon scattering, and unchanged in the relaxation-time approximation.", "Our own correction for the longest sound waves, which phono3py's mesh samples poorly, gives 17% of the conductivity.", "The grains' walls are taken to scatter every phonon. The conductivity in grains includes 0.50 W/(m K) of tunnelling, which was calculated again with the walls' scattering added to the modes' widths. The values by axis within one grain include tunnelling.", "Tunnelling isn't calculated again for the mean values without four-phonon scattering and with one isotope of each element, but is held at 0.49 W/(m K).", "By the fitted force constants, the lowest optical mode at Γ is 88 cm⁻¹, moving the atoms mostly along b, with 86% of its kinetic energy on Ho; and the lowest mode of the waves that double the cell, at q = (0, 1/2, 0), is 71 cm⁻¹, moving the atoms mostly along c, with 73% of its kinetic energy on Ho, 14% on O and 13% on Cr. A mode can be low because its atoms are heavy, so these shares needn't show which atom is held most loosely.", "A separate calculation of its harmonic spectrum, by frozen waves, found no imaginary mode at its own wavevectors.", "The remaining notes are on the crystal's structure and ground state.", "Learned potentials relaxed some other structures of this formula and put them higher, and DFT didn't calculate them, so one may still be lower."]}, "run_times": {"this_property": ["Drawing of randomly displaced supercells: 2 s on 4 vCPUs (AMD EPYC).", "Our DFT code, r²SCAN+U single point, 74 runs (spin-polarised): from 15 s (60 atoms, 6 k-points) to 56 s (100 atoms, 2×2×2 k-mesh) on 16 vCPUs, summing to 36 min.", "Our DFT code, PBEsol+U single point (20 atoms, 54 k-points, spin-polarised): 24 s on 4 vCPUs (AMD EPYC).", "Our DFT code, PBEsol+U single point (20 atoms, 200 k-points, spin-polarised): 25 s on 16 vCPUs (AMD EPYC).", "Our DFT code, PBEsol+U relaxation (20 atoms, 54 k-points, spin-polarised, 6 steps): 41 s on 16 vCPUs (AMD EPYC).", "Our DFT code, PBEsol+U single point with band energies, 2 runs (20 atoms, 200 k-points, spin-polarised): 24 s (bands at 101 k-points) and 27 s (bands at 56 k-points) on 16 vCPUs (AMD EPYC).", "Our DFT code, PBEsol+U DFPT permittivity and Born charges with their ground state (20 atoms, 72 k-points, 288-point k-mesh for the field's response in a reduced basis, spin-polarised): 4.4 min on 16 vCPUs (AMD EPYC).", "phono3py and FourPhonon, phonon Boltzmann transport with three-phonon scattering and randomly sampled four-phonon processes, after a fit of force constants to given forces (20 atoms, 315 three-phonon q-points): 4.9 min on 16 vCPUs (AMD EPYC).", "Together these used 13 vCPU-hours."]}}